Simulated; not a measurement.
{"material": "amorphous SiO₂/largely crystalline HfO₂ with an oxide layer of 75% W and 25% Sr", "family": "dipole layers between amorphous silica and largely crystalline hafnia", "design": {"dopant": "W", "codopant": "Sr", "share": 25}, "added_cations_1e14_per_cm2": {"Sr": 1.81, "W": 5.44}, "method": "Learned potentials made this structure. NEP89 quenched the two films, and PET-MAD relaxed them, and then, with every mass set to 25 u, melted the middle of the stack at 5000 K, held it at 3200 K for 4.5 ps, cooled it to 1400 K in 9 ps and then to 100 K, and relaxed it. r²SCAN at 500 eV (PAW, Γ point, dipole correction) then relaxed it for up to 12 steps, towards 0.12 eV/Å. Atoms tagged 0 stayed where the potentials put them, and those tagged 2 moved as one body. The undoped stacks' and crystalline oxides' values were calculated beforehand in the DFT code, with the same PAW files. A threshold shift is the vacuum step of a blank, which is the same stack with a layer of HfO₂, less this stack's.", "check_against_measurements": "This method missed its check: for six elements, differences between mean shifts were 0.32 V off, where 0.25 was allowed and predicting no change gives 0.44. That supports a large change's direction, and not its size. The other quantities are unchecked. Measured with Sr alone, in other stacks: the most negative of five caps of unknown dose (Kirsch et al., Applied Physics Letters, 2008), whose shifts were 0.25 to 0.6 V in size (Sivasubramani et al., VLSI Symposium 2007). No measured shift was compared for W.", "limits": "There is no silicon channel, gate metal or fixed charge, and the layer was put at the interface by hand. The potentials have no explicit long-range electrostatics. PET-MAD's energies favour large dipoles more than r²SCAN's do, so it probably exaggerates differences between layers. The slab's free faces can set its gap. The melt's height is fixed by an assumed volume for each oxide, which the added thickness mostly repeats.", "note": "This is one small glass. Its step scatters from glass to glass by 0.6 to 1.2 V, depending on the layer, so only the mean of many is a prediction. A state's shares are as the DFT code divides it among the atoms, and another division would give other shares.", "zero_of_the_shifts": "The blank only adds HfO₂ to HfO₂, which should shift nothing, yet its vacuum step lies 0.26 ± 0.05 V from that of the stack with no layer, for an unknown cause. So the zero of these shifts is unsure by about that much, and those from the blank were mostly more negative than the measured ones.", "threshold_shift_of_all_cells_V": {"mean": -0.501, "standard_error": 0.077, "cells": 128, "mean_from_the_stack_with_no_layer": -0.236}, "r2SCAN": {"vacuum_step_hafnia_less_silica_eV": -1.228, "slab_gap_eV": 3.935, "highest_filled_state_shares": {"O": 0.95, "Si": 0.0, "Hf": 0.05, "Sr": 0.0, "W": 0.0}, "lowest_empty_state_shares": {"O": 0.42, "Si": 0.0, "Hf": 0.04, "Sr": 0.0, "W": 0.54}, "threshold_shift_V": -0.432, "largest_force_left_eV_per_angstrom": 0.111, "dopants": {"Sr": {"effective_coordination_number": 5.71, "oxygen_bond_angstrom": 2.543, "share_of_its_oxygens_on_Si": 0.08, "share_of_its_oxygens_on_Hf": 0.38}, "W": {"effective_coordination_number": 3.98, "oxygen_bond_angstrom": 1.788, "share_of_its_oxygens_on_Si": 0.0, "share_of_its_oxygens_on_Hf": 0.41}}, "Si_O_Si_bridges": 48, "oxygens_on_one_Si": 0, "O_O_bonds": 0}, "structure_from_the_learned_potentials": {"cell_angstrom": [10.5, 10.5, 30.0], "elements": "O O O O O O Si O O O O Si O Si O O O O O O Si Si O O O Si O O Si Si O O Si O O O Si Si O O O Si O Si O Si O O O O O Si Si Si O O Si Si O Si O Si O Si O O O Si O O O Si O Hf Hf O O Hf O Hf Hf O O Hf O O Hf O O O O O Hf Hf Hf O O O O O O Hf O Hf O O O Hf O Hf O Hf Hf Hf O O Hf O O O O O O Hf O O O O O O O O Hf O O O Hf Hf O O Hf Hf O O O O O O O Sr O O O W W W W Sr W O O O O O O W O O O O O O", "tags": "0111001010010010101010111001010000101100101101000110011100100100110111011222112211222222211111112221222212221112211111212111122211211221212221111111111111111111111111111111", "positions_angstrom": [[5.513, 0.102, 5.356], [9.75, 0.671, 9.72], [0.076, 6.393, 11.968], [6.259, 7.054, 10.088], [1.048, 9.253, 6.119], [4.401, 6.578, 8.244], [4.32, 3.55, 9.452], [0.268, 1.223, 5.315], [5.765, 1.02, 12.321], [9.171, 1.807, 7.301], [7.974, 6.078, 5.186], [4.52, 2.035, 12.012], [6.774, 4.021, 6.165], [9.333, 6.546, 7.928], [8.229, 0.231, 11.883], [2.059, 8.61, 8.433], [9.745, 8.788, 10.973], [5.366, 3.629, 8.246], [9.384, 6.629, 9.552], [2.837, 3.448, 8.806], [5.13, 7.685, 9.147], [8.251, 4.642, 5.965], [4.426, 4.859, 10.41], [8.991, 3.08, 14.69], [4.638, 3.56, 12.621], [6.03, 10.327, 8.37], [4.247, 4.987, 6.202], [6.454, 0.086, 9.912], [10.263, 1.562, 8.453], [2.536, 8.764, 9.955], [8.074, 7.434, 7.374], [4.642, 2.486, 5.947], [9.298, 1.867, 5.681], [9.106, 3.44, 5.243], [0.363, 0.474, 12.14], [2.879, 0.58, 5.855], [6.643, 10.399, 11.526], [1.584, 6.11, 11.412], [4.71, 0.629, 7.829], [7.489, 8.835, 5.26], [3.155, 1.228, 12.472], [4.408, 0.924, 6.239], [1.929, 7.564, 10.817], [1.845, 0.942, 11.54], [7.22, 0.104, 7.316], [4.351, 5.07, 12.023], [5.75, 8.758, 8.133], [9.016, 5.047, 7.354], [2.831, 7.26, 6.299], [1.6, 2.397, 10.892], [2.178, 10.236, 10.51], [1.318, 0.357, 6.235], [1.547, 7.996, 7.026], [1.492, 3.494, 9.71], [2.825, 5.606, 12.36], [1.366, 4.986, 10.27], [7.268, 7.373, 5.94], [4.265, 6.544, 6.622], [6.303, 8.874, 12.001], [5.257, 3.793, 6.634], [1.049, 0.831, 7.772], [6.485, 7.27, 11.68], [5.643, 7.14, 5.98], [7.098, 10.354, 5.704], [4.545, 2.248, 10.395], [4.13, 8.551, 10.08], [0.276, 7.023, 7.308], [9.661, 10.392, 11.147], [5.459, 6.22, 12.434], [0.183, 3.063, 8.896], [8.124, 0.929, 5.043], [9.439, 7.179, 11.092], [2.117, 1.938, 21.017], [0.422, 1.867, 24.527], [0.423, 7.122, 24.525], [5.675, 3.02, 24.948], [0.873, 1.509, 18.845], [5.664, 3.412, 19.681], [9.176, 8.272, 24.95], [9.173, 9.707, 23.421], [0.398, 0.587, 20.834], [9.121, 9.998, 21.305], [2.167, 8.27, 24.951], [7.422, 7.124, 24.53], [7.422, 0.618, 22.94], [3.922, 0.618, 22.938], [2.173, 4.456, 23.428], [5.673, 8.271, 24.957], [9.173, 5.83, 24.898], [5.704, 4.74, 21.284], [5.653, 1.98, 21.143], [2.182, 4.688, 21.295], [5.633, 8.71, 19.638], [2.321, 8.66, 19.504], [7.458, 0.823, 20.814], [9.353, 7.184, 20.407], [7.426, 3.344, 23.134], [3.922, 5.869, 22.943], [0.426, 5.861, 22.945], [7.376, 9.946, 19.309], [0.424, 3.335, 23.136], [3.922, 7.12, 24.529], [5.67, 0.58, 24.895], [2.171, 9.705, 23.42], [3.995, 2.162, 19.219], [0.422, 8.585, 23.127], [2.175, 5.828, 24.9], [5.674, 4.46, 23.424], [5.555, 8.81, 17.418], [3.926, 0.852, 20.841], [4.43, 9.083, 14.827], [5.672, 9.708, 23.426], [9.176, 4.458, 23.427], [7.423, 6.152, 20.778], [7.351, 4.757, 19.321], [9.123, 4.764, 21.265], [2.252, 3.378, 19.611], [5.705, 9.979, 21.284], [2.17, 3.017, 24.956], [5.381, 3.633, 17.496], [3.923, 3.343, 23.139], [9.339, 5.884, 14.783], [0.421, 4.378, 19.434], [3.916, 6.115, 20.843], [3.9, 4.684, 19.443], [9.171, 0.577, 24.894], [3.923, 8.592, 23.14], [0.422, 0.611, 22.942], [4.221, 0.885, 16.629], [9.359, 1.959, 20.753], [7.421, 5.87, 22.946], [3.145, 6.152, 16.504], [8.905, 8.653, 18.998], [9.173, 3.019, 24.953], [5.671, 5.829, 24.898], [5.67, 7.261, 21.124], [7.423, 1.874, 24.523], [0.452, 5.935, 20.785], [7.422, 8.592, 23.139], [2.171, 0.575, 24.892], [3.922, 1.87, 24.524], [8.98, 3.489, 19.485], [2.181, 9.907, 21.247], [2.085, 7.206, 20.96], [0.328, 9.5, 19.459], [8.052, 6.916, 11.901], [2.422, 3.326, 17.482], [6.763, 0.096, 15.396], [4.002, 7.425, 19.22], [9.063, 0.675, 14.678], [7.33, 2.232, 19.308], [0.786, 1.064, 15.951], [7.536, 4.878, 16.343], [9.119, 4.249, 15.976], [1.441, 6.402, 16.816], [3.974, 2.739, 16.812], [0.665, 0.264, 17.492], [5.591, 6.25, 17.012], [5.265, 9.942, 16.044], [9.306, 3.219, 17.48], [3.928, 3.283, 15.204], [7.18, 7.417, 19.126], [0.447, 4.931, 16.457], [9.252, 8.825, 14.373], [9.088, 7.623, 17.221], [8.791, 7.493, 15.414], [0.842, 7.581, 15.699], [1.993, 9.548, 17.527], [9.466, 10.176, 17.382], [1.207, 6.97, 18.552], [7.043, 7.463, 15.326], [3.939, 9.943, 19.409]]}, "structure_after_r2SCAN": {"cell_angstrom": [10.5, 10.5, 30.0], "elements": "O O O O O O Si O O O O Si O Si O O O O O O Si Si O O O Si O O Si Si O O Si O O O Si Si O O O Si O Si O Si O O O O O Si Si Si O O Si Si O Si O Si O Si O O O Si O O O Si O Hf Hf O O Hf O Hf Hf O O Hf O O Hf O O O O O Hf Hf Hf O O O O O O Hf O Hf O O O Hf O Hf O Hf Hf Hf O O Hf O O O O O O Hf O O O O O O O O Hf O O O Hf Hf O O Hf Hf O O O O O O O Sr O O O W W W W Sr W O O O O O O W O O O O O O", "tags": "0111001010010010101010111001010000101100101101000110011100100100110111011222112211222222211111112221222212221112211111212111122211211221212221111111111111111111111111111111", "positions_angstrom": [[5.513, 0.102, 5.356], [9.737, 0.665, 9.704], [0.069, 6.392, 11.948], [6.271, 7.06, 10.078], [1.048, 9.253, 6.119], [4.401, 6.578, 8.244], [4.32, 3.546, 9.459], [0.268, 1.223, 5.315], [5.762, 1.022, 12.322], [9.171, 1.807, 7.301], [7.974, 6.078, 5.186], [4.51, 2.046, 12.054], [6.774, 4.021, 6.165], [9.333, 6.546, 7.928], [8.231, 0.194, 11.87], [2.059, 8.61, 8.433], [9.734, 8.78, 10.932], [5.366, 3.629, 8.246], [9.374, 6.612, 9.546], [2.837, 3.448, 8.806], [5.134, 7.684, 9.146], [8.251, 4.642, 5.965], [4.418, 4.865, 10.403], [9.419, 2.421, 14.326], [4.595, 3.588, 12.642], [6.03, 10.327, 8.37], [4.247, 4.987, 6.202], [6.446, 0.091, 9.911], [10.263, 1.562, 8.453], [2.543, 8.762, 9.952], [8.074, 7.434, 7.374], [4.642, 2.486, 5.947], [9.298, 1.867, 5.681], [9.106, 3.44, 5.243], [0.37, 0.42, 12.116], [2.879, 0.58, 5.855], [6.638, 10.403, 11.525], [1.577, 6.115, 11.397], [4.71, 0.629, 7.829], [7.489, 8.835, 5.26], [3.14, 1.222, 12.469], [4.408, 0.924, 6.239], [1.914, 7.568, 10.803], [1.847, 0.93, 11.526], [7.22, 0.104, 7.316], [4.336, 5.084, 12.011], [5.75, 8.758, 8.133], [9.016, 5.047, 7.354], [2.831, 7.26, 6.299], [1.587, 2.384, 10.886], [2.197, 10.242, 10.482], [1.318, 0.357, 6.235], [1.547, 7.996, 7.026], [1.49, 3.489, 9.709], [2.813, 5.619, 12.349], [1.364, 4.982, 10.265], [7.268, 7.373, 5.94], [4.265, 6.544, 6.622], [6.298, 8.876, 11.992], [5.257, 3.793, 6.634], [1.049, 0.831, 7.772], [6.484, 7.275, 11.673], [5.643, 7.14, 5.98], [7.098, 10.354, 5.704], [4.539, 2.266, 10.43], [4.132, 8.537, 10.084], [0.276, 7.023, 7.308], [9.654, 10.38, 11.12], [5.46, 6.218, 12.405], [0.182, 3.061, 8.891], [8.124, 0.929, 5.043], [9.432, 7.175, 11.079], [2.509, 1.119, 20.732], [0.81, 1.024, 24.232], [0.811, 6.279, 24.23], [6.063, 2.178, 24.653], [1.3, 0.712, 18.56], [6.054, 2.583, 19.381], [9.564, 7.429, 24.654], [9.561, 8.864, 23.126], [0.807, -0.228, 20.548], [9.504, 9.146, 20.977], [2.555, 7.427, 24.656], [7.81, 6.281, 24.235], [7.81, -0.225, 22.645], [4.31, -0.225, 22.643], [2.561, 3.614, 23.133], [6.061, 7.429, 24.662], [9.561, 4.987, 24.603], [6.098, 3.901, 20.984], [6.036, 1.151, 20.835], [2.574, 3.847, 20.998], [6.033, 7.877, 19.37], [2.725, 7.822, 19.201], [7.848, 0.006, 20.517], [9.774, 6.35, 20.134], [7.814, 2.501, 22.838], [4.31, 5.026, 22.648], [0.814, 5.018, 22.65], [7.75, 9.149, 19.011], [0.812, 2.492, 22.841], [4.31, 6.277, 24.234], [6.058, -0.263, 24.6], [2.559, 8.862, 23.125], [4.369, 1.333, 18.912], [0.81, 7.742, 22.832], [2.563, 4.985, 24.604], [6.062, 3.618, 23.129], [5.941, 7.959, 17.169], [4.31, 0.02, 20.549], [4.806, 8.297, 14.563], [6.06, 8.866, 23.13], [9.564, 3.616, 23.132], [7.823, 5.312, 20.49], [7.74, 3.943, 19.007], [9.502, 3.914, 20.961], [2.635, 2.555, 19.301], [6.1, 9.15, 21.001], [2.558, 2.174, 24.661], [5.786, 2.783, 17.201], [4.311, 2.5, 22.844], [9.7, 5.218, 14.492], [0.811, 3.56, 19.129], [4.305, 5.276, 20.551], [4.29, 3.856, 19.144], [9.559, -0.266, 24.598], [4.311, 7.749, 22.845], [0.81, -0.232, 22.646], [4.572, -0.013, 16.486], [9.761, 1.122, 20.416], [7.809, 5.028, 22.65], [3.572, 5.359, 16.092], [9.307, 7.876, 18.782], [9.561, 2.177, 24.658], [6.059, 4.987, 24.603], [6.062, 6.418, 20.844], [7.811, 1.031, 24.228], [0.841, 5.087, 20.515], [7.81, 7.749, 22.844], [2.559, -0.268, 24.597], [4.31, 1.027, 24.229], [9.367, 2.672, 19.153], [2.58, 9.076, 20.956], [2.462, 6.362, 20.646], [0.751, 8.702, 19.165], [8.05, 6.913, 11.895], [2.84, 2.544, 17.163], [7.103, -0.644, 15.192], [4.407, 6.586, 18.939], [9.386, 0.042, 14.657], [7.723, 1.414, 19.012], [1.222, 0.275, 15.697], [7.889, 4.136, 15.98], [9.499, 3.563, 15.634], [1.875, 5.624, 16.448], [4.38, 1.856, 16.563], [1.092, -0.549, 17.223], [5.976, 5.433, 16.757], [5.637, 9.109, 15.813], [9.643, 2.477, 17.124], [4.404, 2.212, 14.897], [7.609, 6.615, 18.88], [0.834, 4.17, 16.114], [9.654, 8.216, 14.229], [9.527, 6.858, 16.991], [9.195, 6.824, 15.188], [1.253, 6.84, 15.385], [2.403, 8.716, 17.243], [9.865, 9.431, 17.136], [1.67, 6.166, 18.185], [7.447, 6.805, 15.135], [4.339, 9.109, 19.127]]}, "run_times": ["melt and quench of 2 cells with the learned potential PET-MAD, 64 runs (172 atoms): 2,326 to 5,954 s each on 4 vCPUs (AMD EPYC, Intel Xeon).", "r²SCAN relaxation, 128 runs (172 atoms): 147 to 1,812 s each on 16 vCPUs (AMD EPYC, Intel Xeon).", "HSE06 single point, 4 runs (172 atoms): 486 to 867 s each on 16 vCPUs (AMD EPYC, Intel Xeon)."]}